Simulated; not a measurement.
{"material": "Ir(111) on LaScO₃(001) (orthorhombic perovskite structure)", "family": "metal films on oxides and halides", "design": {"metal": "Ir(111)", "substrate": "LaScO3(001)"}, "interface": "Ir(111) on LaScO₃(001) (orthorhombic perovskite structure)", "metal_structure": "fcc", "model": "A clean film on a clean face, at 0 K. It is strained to a common cell with at least six of its atoms to a layer, and never to a smaller one or a multiple of that, even where the two lattices match, so it usually meets the face at many different sites. The work of adhesion is the work to part them, or twice the metal's surface energy if that is less. The contact angle follows from it by the Young–Dupré equation.", "method": "r²SCAN+rVV10 with PAW at 450 eV, in the DFT code. The learned potential PET-MAD searched for the face's reconstruction and the film's placing, and DFT relaxed the lowest that it found, with the ceramic's lower half held and the film's outer layers rigid. There is no dipole correction. Each material's crystal and surface energy, and an insulator's band edges, were calculated once beforehand, and aren't among this design's timed runs.", "check_against_measurements": {"summary": "The work of adhesion was compared with published wetting, mostly read at second hand (Harding 1970, Ogino 1973, Li 1992, Gladkikh 2015, and others). Nearly all is of liquid drops, whose works were divided by 0.78, the median ratio of the liquids' measured tensions to the calculated surface energies. On 46 pairs, changes were 0.73 J/m² off, against 0.84 for predicting none, but changes of substrate alone were no better than predicting none, and Fe, Co and Ni on silica came out about 1 J/m² too low. So the least change is supported only for a change of metal. A single contact angle, fitted to all pairs, does better, at 0.60. Pairs that reacted in the laboratory were left out, though some are allowed here, such as Ti on MgO. The angle was not scored, and the height and the barrier are unchecked. Three pairs that were found later, on Y₂O₃ and BaTiO₃, were missed by 0.4 to 0.6 J/m², and leave those figures nearly as they are. Only 16 of the listed crystals were compared, so the rest are unchecked, as are films of Sb, Bi and compounds.", "properties": {"work of adhesion": {"bar": "missed, with an error in a change of 0.73 J/m² where at most 0.45 was allowed, and 73% of signs right where 80% were needed", "least_change_taken_as_resolved": "0.8 J/m²"}}, "failed": {"a work of adhesion's change between two substrates": "an error in a change of 0.68 J/m², against a bar of 0.45 and 0.60 for predicting no change"}}, "work_of_adhesion_J_per_m2": 1.58, "work_to_part_J_per_m2": 1.58, "work_to_part_before_sides_relax_J_per_m2": 2.07, "work_to_part_by_PET_MAD_J_per_m2": 1.16, "given_back_as_sides_relax_J_per_m2": {"film": 0.16, "ceramic": 0.34}, "contact_angle_degrees": 117, "metal_surface_energy_J_per_m2": 2.91, "ceramic_surface_energy_mean_of_both_faces_J_per_m2": 1.52, "first_layer_above_highest_ceramic_atom_angstrom": 2.03, "first_layer_to_nearest_ceramic_atom": {"Ir–O": {"least_angstrom": 2.04, "mean_angstrom": 2.81, "film_atoms": 15, "film_atoms_near_the_least": 5, "near_means_within_angstrom": 0.35}, "Ir–La": {"least_angstrom": 3.06, "mean_angstrom": 3.57, "film_atoms": 15, "film_atoms_near_the_least": 6, "near_means_within_angstrom": 0.35}, "Ir–Sc": {"least_angstrom": 3.02, "mean_angstrom": 3.55, "film_atoms": 15, "film_atoms_near_the_least": 7, "near_means_within_angstrom": 0.35}}, "in_the_top_angstrom_of_a_cell_of_the_bare_face": "3 O, 2 La and 2 Sc", "area_angstrom2": 93.2, "film_principal_strains": [0.0472, -0.0677], "angle_as_laid_between_film_shortest_in_plane_bond_and_face_shortest_repeat_degrees": 25.0, "k_mesh": [3, 2, 1], "electron_barrier_with_HSE06_edges_eV": 2.92, "ceramic_HSE06_gap_on_its_mesh_eV": 5.86, "barrier_range_over_the_middle_atoms_eV": 0.57, "barrier_definition": "The bulk's HSE06 conduction edge, lined up on the electrostatic potential at the slab's middle atoms, less the slab's r²SCAN+rVV10 Fermi level. The range is the span of those atoms' line-ups. That span is between single sites of a thin, relaxed slab, and isn't the mean's error. In 173 test designs the innermost atoms alone moved the mean by at most about 0.25 eV.", "bulk_HSE06_and_r2SCAN_edges_seconds_on_16_CPUs": 309, "crystals": ["LaScO₃ is indexed in Pnma, with a = 5.776 Å, b = 8.071 Å, c = 5.665 Å, as DFT relaxed it. It started from the Crystallography Open Database's entry 1532823, which PET-MAD relaxed first."], "structure_relaxed_by_PET_MAD": {"cell_angstrom": [[0.0, 8.071, 0.0], [-11.551, 0.0, 0.0], [0.0, 0.0, 30.004]], "elements": ["O", "O", "O", "O", "O", "O", "La", "La", "Sc", "Sc", "Sc", "Sc", "La", "La", "O", "O", "O", "O", "O", "O", "O", "O", "O", "O", "O", "O", "La", "La", "Sc", "Sc", "Sc", "Sc", "La", "La", "O", "O", "O", "O", "O", "O", "O", "O", "O", "O", "O", "O", "La", "La", "Sc", "Sc", "Sc", "Sc", "La", "La", "O", "O", "O", "O", "O", "O", "O", "O", "O", "O", "O", "O", "La", "La", "Sc", "Sc", "Sc", "Sc", "La", "La", "O", "O", "O", "O", "O", "O", "Ir", "Ir", "Ir", "Ir", "Ir", "Ir", "Ir", "Ir", "Ir", "Ir", "Ir", "Ir", "Ir", "Ir", "Ir", "Ir", "Ir", "Ir", "Ir", "Ir", "Ir", "Ir", "Ir", "Ir", "Ir", "Ir", "Ir", "Ir", "Ir", "Ir", "Ir", "Ir", "Ir", "Ir", "Ir", "Ir", "Ir", "Ir", "Ir", "Ir", "Ir", "Ir", "Ir", "Ir", "Ir", "Ir", "Ir", "Ir", "Ir", "Ir", "Ir", "Ir", "Ir", "Ir", "Ir", "Ir", "Ir", "Ir", "Ir", "Ir"], "positions_angstrom": [[-2.062, 4.114, 5.5], [-7.838, 4.114, 5.5], [-2.063, 8.003, 5.502], [-7.838, 8.003, 5.502], [-11.281, 2.022, 5.806], [-5.505, 2.022, 5.806], [-3.078, 6.058, 6.321], [-8.854, 6.058, 6.321], [-6.022, 0.083, 6.372], [-0.246, 0.083, 6.372], [-6.022, 3.96, 6.371], [-0.246, 3.96, 6.371], [-3.091, 2.023, 6.149], [-8.867, 2.023, 6.149], [-5.626, 6.058, 6.53], [-11.402, 6.058, 6.53], [-4.145, 3.757, 7.514], [-9.921, 3.757, 7.514], [-4.145, 0.295, 7.516], [-9.921, 0.295, 7.516], [-1.11, 3.684, 8.126], [-6.886, 3.684, 8.126], [-1.109, 0.357, 8.128], [-6.885, 0.357, 8.128], [-2.651, 6.056, 8.607], [-8.427, 6.056, 8.607], [-5.522, 2.021, 9.157], [-11.298, 2.021, 9.157], [-2.899, 8.07, 9.166], [-8.675, 8.07, 9.166], [-2.899, 4.042, 9.165], [-8.675, 4.042, 9.165], [-0.192, 6.056, 9.18], [-5.967, 6.056, 9.18], [-3.073, 2.02, 9.693], [-8.848, 2.02, 9.693], [-4.596, 4.453, 10.339], [-10.372, 4.453, 10.339], [-4.596, 7.654, 10.339], [-10.372, 7.654, 10.339], [-1.728, 4.438, 10.88], [-7.466, 4.476, 10.847], [-1.725, 7.669, 10.877], [-7.466, 7.632, 10.845], [-0.201, 2.019, 11.518], [-5.965, 2.021, 11.486], [-3.106, 6.061, 11.979], [-8.929, 6.056, 11.945], [-5.781, 8.073, 11.992], [-0.017, 8.065, 12.032], [-5.782, 4.039, 11.994], [-0.019, 4.043, 12.033], [-2.644, 2.024, 12.076], [-8.437, 2.02, 12.138], [-5.524, 6.056, 12.489], [-11.436, 6.054, 12.538], [-4.008, 3.662, 13.172], [-9.778, 3.784, 13.057], [-3.981, 0.356, 13.129], [-9.775, 0.249, 13.06], [-1.188, 3.647, 13.809], [-6.952, 3.682, 13.703], [-1.174, 0.373, 13.816], [-6.95, 0.365, 13.701], [-2.66, 6.05, 14.439], [-8.439, 6.057, 14.343], [-5.677, 2.031, 14.928], [0.195, 2.016, 14.983], [-2.981, -0.014, 14.881], [-8.72, 0.011, 14.824], [-2.978, 4.046, 14.898], [-8.726, 4.031, 14.821], [-0.199, 6.062, 14.873], [-6.056, 6.059, 14.753], [-3.143, 2.009, 15.363], [-8.89, 2.019, 14.934], [-4.878, 4.297, 15.709], [-10.498, 4.292, 15.73], [-4.889, 7.854, 15.646], [-10.485, 7.81, 15.754], [-19.184, 11.506, 17.857], [-21.536, 12.719, 17.732], [-12.263, 11.289, 17.873], [-14.495, 12.598, 18.049], [-16.979, 12.837, 17.629], [-19.184, 14.227, 17.834], [-21.525, 15.476, 17.755], [-12.286, 13.983, 17.957], [-14.466, 15.318, 18.006], [-16.965, 15.611, 17.584], [-19.169, 8.868, 17.84], [-21.462, 10.076, 17.97], [-12.272, 16.692, 17.937], [-14.436, 9.934, 17.389], [-16.936, 10.2, 17.928], [-18.388, 10.271, 20.137], [-20.678, 11.45, 20.097], [-11.41, 9.895, 20.119], [-13.729, 11.041, 20.083], [-16.161, 11.695, 20.027], [-18.402, 12.968, 20.05], [-20.717, 14.091, 19.969], [-11.437, 12.58, 20.1], [-13.705, 13.807, 20.199], [-16.175, 14.314, 19.793], [-18.357, 15.643, 20.032], [-20.666, 8.699, 20.088], [-11.41, 15.268, 20.113], [-13.672, 16.494, 20.174], [-16.126, 8.976, 20.051], [-17.569, 9.09, 22.29], [-19.879, 10.166, 22.29], [-10.638, 8.552, 22.29], [-12.948, 9.628, 22.29], [-15.258, 10.704, 22.29], [-17.569, 11.78, 22.29], [-19.879, 12.856, 22.29], [-10.638, 11.242, 22.29], [-12.948, 12.318, 22.29], [-15.258, 13.395, 22.29], [-17.569, 14.471, 22.29], [-19.879, 15.547, 22.29], [-10.638, 13.933, 22.29], [-12.948, 15.009, 22.29], [-15.258, 16.085, 22.29], [-19.109, 11.601, 24.504], [-21.419, 12.677, 24.504], [-12.178, 11.063, 24.504], [-14.488, 12.139, 24.504], [-16.799, 13.215, 24.504], [-19.109, 14.291, 24.504], [-21.419, 15.368, 24.504], [-12.178, 13.753, 24.504], [-14.488, 14.83, 24.504], [-16.799, 15.906, 24.504], [-19.109, 8.91, 24.504], [-21.419, 9.987, 24.504], [-12.178, 16.444, 24.504], [-14.488, 9.449, 24.504], [-16.799, 10.525, 24.504]]}, "structure_relaxed_by_DFT": {"cell_angstrom": [[0.0, 8.071, 0.0], [-11.551, 0.0, 0.0], [0.0, 0.0, 30.004]], "elements": ["O", "O", "O", "O", "O", "O", "La", "La", "Sc", "Sc", "Sc", "Sc", "La", "La", "O", "O", "O", "O", "O", "O", "O", "O", "O", "O", "O", "O", "La", "La", "Sc", "Sc", "Sc", "Sc", "La", "La", "O", "O", "O", "O", "O", "O", "O", "O", "O", "O", "O", "O", "La", "La", "Sc", "Sc", "Sc", "Sc", "La", "La", "O", "O", "O", "O", "O", "O", "O", "O", "O", "O", "O", "O", "La", "La", "Sc", "Sc", "Sc", "Sc", "La", "La", "O", "O", "O", "O", "O", "O", "Ir", "Ir", "Ir", "Ir", "Ir", "Ir", "Ir", "Ir", "Ir", "Ir", "Ir", "Ir", "Ir", "Ir", "Ir", "Ir", "Ir", "Ir", "Ir", "Ir", "Ir", "Ir", "Ir", "Ir", "Ir", "Ir", "Ir", "Ir", "Ir", "Ir", "Ir", "Ir", "Ir", "Ir", "Ir", "Ir", "Ir", "Ir", "Ir", "Ir", "Ir", "Ir", "Ir", "Ir", "Ir", "Ir", "Ir", "Ir", "Ir", "Ir", "Ir", "Ir", "Ir", "Ir", "Ir", "Ir", "Ir", "Ir", "Ir", "Ir"], "positions_angstrom": [[-2.062, 4.114, 5.5], [-7.838, 4.114, 5.5], [-2.063, 8.003, 5.502], [-7.838, 8.003, 5.502], [-11.281, 2.022, 5.806], [-5.505, 2.022, 5.806], [-3.078, 6.058, 6.321], [-8.854, 6.058, 6.321], [-6.022, 0.083, 6.372], [-0.246, 0.083, 6.372], [-6.022, 3.96, 6.371], [-0.246, 3.96, 6.371], [-3.091, 2.023, 6.149], [-8.867, 2.023, 6.149], [-5.626, 6.058, 6.53], [-11.402, 6.058, 6.53], [-4.145, 3.757, 7.514], [-9.921, 3.757, 7.514], [-4.145, 0.295, 7.516], [-9.921, 0.295, 7.516], [-1.11, 3.684, 8.126], [-6.886, 3.684, 8.126], [-1.109, 0.357, 8.128], [-6.885, 0.357, 8.128], [-2.651, 6.056, 8.607], [-8.427, 6.056, 8.607], [-5.522, 2.021, 9.157], [-11.298, 2.021, 9.157], [-2.899, 8.07, 9.166], [-8.675, 8.07, 9.166], [-2.899, 4.042, 9.165], [-8.675, 4.042, 9.165], [-0.192, 6.056, 9.18], [-5.967, 6.056, 9.18], [-3.073, 2.02, 9.693], [-8.848, 2.02, 9.693], [-4.596, 4.453, 10.339], [-10.372, 4.453, 10.339], [-4.596, 7.654, 10.339], [-10.372, 7.654, 10.339], [-1.737, 4.415, 10.883], [-7.467, 4.469, 10.849], [-1.736, 7.7, 10.884], [-7.469, 7.648, 10.851], [-0.158, 2.021, 11.548], [-5.949, 2.023, 11.505], [-3.085, 6.062, 11.978], [-8.927, 6.058, 11.946], [-5.78, 8.076, 11.984], [-0.013, 8.068, 12.025], [-5.782, 4.044, 11.986], [-0.014, 4.048, 12.024], [-2.638, 2.023, 12.06], [-8.447, 2.017, 12.136], [-5.52, 6.058, 12.476], [-11.499, 6.057, 12.502], [-4.028, 3.615, 13.21], [-9.778, 3.826, 13.054], [-4.007, 0.401, 13.169], [-9.784, 0.212, 13.065], [-1.192, 3.665, 13.804], [-6.934, 3.697, 13.692], [-1.182, 0.377, 13.808], [-6.941, 0.367, 13.69], [-2.702, 6.055, 14.414], [-8.418, 6.065, 14.336], [-5.592, 2.038, 14.832], [0.224, 2.033, 14.914], [-2.976, -0.008, 14.881], [-8.694, 0.015, 14.811], [-2.975, 4.05, 14.9], [-8.683, 4.037, 14.797], [-0.194, 6.068, 14.834], [-6.023, 6.085, 14.74], [-3.097, 1.999, 15.466], [-8.918, 2.024, 14.852], [-4.877, 4.342, 15.732], [-10.454, 4.335, 15.705], [-4.909, 7.889, 15.664], [-10.467, 7.793, 15.752], [-19.175, 11.618, 17.796], [-21.536, 12.678, 17.688], [-12.237, 11.147, 17.828], [-14.417, 12.445, 17.902], [-16.899, 12.977, 17.673], [-19.137, 14.324, 17.774], [-21.503, 15.454, 17.72], [-12.246, 13.889, 17.877], [-14.455, 15.094, 17.877], [-16.891, 15.765, 17.647], [-19.163, 8.933, 17.778], [-21.432, 10.066, 17.869], [-12.29, 16.56, 17.854], [-14.485, 9.805, 17.536], [-16.962, 10.352, 17.879], [-18.396, 10.335, 20.037], [-20.692, 11.434, 20.018], [-11.441, 9.844, 20.008], [-13.789, 10.888, 19.996], [-16.097, 11.898, 20.001], [-18.37, 13.05, 19.96], [-20.711, 14.083, 19.909], [-11.435, 12.538, 20.013], [-13.749, 13.643, 20.09], [-16.127, 14.56, 19.916], [-18.366, 15.726, 19.956], [-20.695, 8.703, 20.01], [-11.426, 15.223, 20.02], [-13.726, 16.338, 20.052], [-16.085, 9.209, 20.017], [-17.611, 9.041, 22.2], [-19.921, 10.117, 22.2], [-10.68, 8.503, 22.2], [-12.99, 9.579, 22.2], [-15.3, 10.655, 22.2], [-17.611, 11.731, 22.2], [-19.921, 12.808, 22.2], [-10.68, 11.193, 22.2], [-12.99, 12.27, 22.2], [-15.3, 13.346, 22.2], [-17.611, 14.422, 22.2], [-19.921, 15.498, 22.2], [-10.68, 13.884, 22.2], [-12.99, 14.96, 22.2], [-15.3, 16.036, 22.2], [-19.151, 11.552, 24.413], [-21.461, 12.628, 24.413], [-12.22, 11.014, 24.413], [-14.53, 12.09, 24.413], [-16.841, 13.166, 24.413], [-19.151, 14.242, 24.413], [-21.461, 15.319, 24.413], [-12.22, 13.704, 24.413], [-14.53, 14.781, 24.413], [-16.841, 15.857, 24.413], [-19.151, 8.862, 24.413], [-21.461, 9.938, 24.413], [-12.22, 16.395, 24.413], [-14.53, 9.4, 24.413], [-16.841, 10.476, 24.413]]}, "run_times": ["search of a film's placings with PET-MAD (140 atoms): 146 s on 16 vCPUs (AMD EPYC).", "r²SCAN+rVV10 relaxation of a slab, 5 runs (60 to 140 atoms): 25 to 673 s each on 16 vCPUs (AMD EPYC, Intel Xeon).", "r²SCAN+rVV10 levels of a slab (140 atoms): 107 s on 16 vCPUs (Intel Xeon)."]}